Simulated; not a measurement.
{"formula": "Sr2RhF7", "space_group": "P2_1/c", "property": "dielectric response", "method": {"name": "r²SCAN perturbation theory, at 0 K", "program": "dft", "known_error": "In our tests against measurements, in r²SCAN, electronic permittivities under 5, in transition metals' compounds, were typically 10% off (4 crystals), and static ones under 20 were 4% off (85, mostly measured at room temperature)."}, "notes": ["The indices and the reflectance, at normal incidence, hold well below the gap and above the vibrations, and the polarisability is by Clausius and Mossotti's relation. A single permittivity is a mean over directions, and the single index and the reflectance follow from the mean electronic permittivity. The principal indices are listed lowest first, and the birefringence is their spread.", "Tensors have x along a and y in the plane of a and b, and a Born tensor is that of the atom at its site's listed position, with a row for each direction of the field. An element's sites are numbered in the structure's order.", "The listed frequencies are harmonic, at Γ and transverse, with each degenerate set given once. Stability away from Γ wasn't calculated.", "The remaining notes are on the crystal's structure and ground state.", "In our tests on compounds of Rh, Ir, Pd, Pt or Au with oxygen or a halogen, the gap in r²SCAN was typically 30 to 50% narrower than HSE06's, which may itself be too wide."], "structure": {"cell": {"a": 5.513, "b": 11.676, "c": 8.63, "beta": 90.76}, "sites": [["Sr", "4e", 0.2259, 0.0595, 0.1542], ["Sr", "4e", 0.2328, 0.7078, 0.054], ["Rh", "4e", 0.3121, 0.1327, 0.6796], ["F", "4e", 0.0128, 0.227, 0.7132], ["F", "4e", 0.1043, 0.6054, 0.5114], ["F", "4e", 0.1334, 0.5149, 0.1762], ["F", "4e", 0.2367, 0.1642, 0.4585], ["F", "4e", 0.3851, 0.5543, 0.8734], ["F", "4e", 0.4189, 0.1017, 0.8966], ["F", "4e", 0.4864, 0.7243, 0.313]], "relaxed_in": "r²SCAN", "starting_structure": "a calculated one from the Materials Project"}, "values": {"static_permittivity": 8.67, "electronic_permittivity": 2.55, "ionic_permittivity": 6.12, "refractive_index": 1.6, "principal_refractive_indices": [1.583, 1.597, 1.61], "birefringence": 0.027, "reflectance_below_the_gap": 0.053, "electronic_polarisability_Å3_per_formula_unit": 11.3, "static_permittivity_tensor": [[9.46, 0, 0.62], [0, 8.63, 0], [0.62, 0, 7.92]], "electronic_permittivity_tensor": [[2.56, 0, 0.04], [0, 2.55, 0], [0.04, 0, 2.54]], "born_charges_e": [{"site": "Sr1", "mean": 2.57, "tensor": [[2.39, 0.01, 0.2], [0.11, 2.68, -0.17], [0.1, -0.02, 2.65]]}, {"site": "Sr2", "mean": 2.55, "tensor": [[2.64, -0.23, -0.09], [-0.05, 2.57, 0.16], [0, 0.15, 2.45]]}, {"site": "Rh", "mean": 2.56, "tensor": [[2.62, -0.07, 0.19], [-0.08, 2.57, -0.08], [0.18, -0.06, 2.5]]}, {"site": "F1", "mean": -1.11, "tensor": [[-1.46, 0.5, 0.16], [0.46, -1.0, -0.15], [0.17, -0.18, -0.87]]}, {"site": "F2", "mean": -1.25, "tensor": [[-1.15, -0.09, -0.26], [-0.15, -1.52, 0.05], [-0.29, 0.06, -1.07]]}, {"site": "F3", "mean": -1.08, "tensor": [[-1.0, 0.54, 0.14], [0.43, -1.62, 0.06], [0.13, 0.1, -0.64]]}, {"site": "F4", "mean": -1.05, "tensor": [[-0.87, 0.07, -0.23], [0.06, -0.62, 0.16], [-0.25, 0.13, -1.66]]}, {"site": "F5", "mean": -1.02, "tensor": [[-1.37, -0.4, 0.14], [-0.41, -0.91, -0.12], [0.19, -0.08, -0.78]]}, {"site": "F6", "mean": -1.07, "tensor": [[-0.75, 0.07, -0.17], [0.05, -0.71, 0.21], [-0.19, 0.24, -1.77]]}, {"site": "F7", "mean": -1.1, "tensor": [[-1.05, -0.33, -0.07], [-0.32, -1.44, -0.11], [-0.04, -0.06, -0.82]]}], "infrared_active_frequencies_cm-1": [56, 63, 68, 86, 91, 102, 107, 110, 111, 118, 122, 125, 125, 135, 136, 146, 151, 154, 166, 169, 175, 186, 192, 200, 210, 218, 219, 236, 238, 251, 260, 261, 266, 273, 275, 280, 288, 310, 313, 319, 319, 354, 354, 363, 363, 463, 464, 480, 482, 496, 496, 509, 512, 523, 526, 540, 556], "permittivity_that_each_adds": [0.54, 0.44, 0.0, 0.04, 0.57, 0.46, 0.46, 0.47, 0.08, 0.06, 0.06, 0.27, 0.33, 0.04, 0.63, 0.09, 0.0, 0.02, 0.0, 0.23, 0.0, 0.04, 0.06, 0.01, 0.01, 0.01, 0.0, 0.01, 0.01, 0.0, 0.01, 0.02, 0.01, 0.0, 0.0, 0.0, 0.06, 0.12, 0.09, 0.06, 0.03, 0.13, 0.01, 0.07, 0.02, 0.01, 0.07, 0.03, 0.14, 0.0, 0.18, 0.07, 0.0, 0.01, 0.0, 0.02, 0.01], "other_optical_frequencies_cm-1": [58, 65, 77, 81, 88, 89, 92, 93, 100, 104, 109, 122, 122, 126, 130, 136, 136, 141, 144, 152, 169, 171, 176, 178, 197, 200, 214, 215, 225, 226, 243, 244, 247, 256, 265, 265, 270, 275, 278, 280, 307, 309, 316, 320, 333, 334, 408, 411, 463, 465, 482, 486, 491, 511, 511, 520, 524, 529, 539, 553], "highest_polar_longitudinal_frequency_cm-1": 574}, "ground_state": {"method": "r²SCAN", "program": "dft", "energy_above_hull_meV_per_atom": 0, "magnetic_order": "none"}, "notes_on_the_results": {"notes": ["Of the 6.12 that the ions add to the mean permittivity, 0.63 comes from the vibration at 136 cm⁻¹ (kinetic energy 44% F, 35% Sr and 20% Rh), 0.57 from that at 91 cm⁻¹ (69% Sr and 28% F) and 0.54 from that at 56 cm⁻¹ (42% F, 38% Sr and 20% Rh). The polar vibrations' mean frequency, weighted by what each adds and taken over inverse squares, is 101 cm⁻¹.", "The lowest optical vibration's kinetic energy is 42% F, 38% Sr and 20% Rh, and the highest one's 80% F and 19% Rh.", "The structure's symmetry forbids piezoelectricity."]}, "run_times": {"this_property": ["r²SCAN DFPT Γ-point phonons, permittivity and Born charges with their ground state (40 atoms, 36 k-points, further k-points of its own for the field's response): 3.4 min on 16 vCPUs (AMD EPYC)."]}}